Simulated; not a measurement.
{"formula": "NbAl", "space_group": "P4/mmm", "property": "relaxed structure and formation energy", "method": {"name": "r²SCAN", "program": "dft", "known_error": "On alloys and other crystals with few anions or none in our tests, it missed measured formation enthalpies by 0.05 eV per atom and volumes by 1.5% on average. Its competing phases and elements may have used any of our builds. Put on one zero, their energies agreed within 0.13 meV per atom in nine of ten, but about one magnetic run in fifty ended in another state."}, "notes": ["A learned potential took the relaxation's first steps, and DFT finished it. No distortion of lower symmetry was looked for, except any that an order of spins or orbitals brings, so the crystal may be unstable against one.", "The hull is built from a list of measured and predicted phases of these elements, in the same method. Most of those were relaxed by a learned potential and then loosely by DFT, which in a few left the potential's cell as it was.", "In our tests the cohesive energies of 22 transition metals missed by 0.4 eV per atom on average, and a compound carries its elements' errors in proportion.", "The states at the Fermi level are averaged over about 0.1 eV.", "The formation energy is relative to bcc Nb and fcc Al."], "caution": "Some of these results are doubtful; see the notes after them.", "structure": {"cell": {"a": 2.826, "c": 4.182}, "sites": [["Nb", "1a", 0, 0, 0], ["Al", "1d", 0.5, 0.5, 0.5]], "relaxed_in": "r²SCAN", "before_relaxation": {"source": "a calculated one from the Alexandria database", "space_group": "P4/mmm", "cell": {"a": 2.847, "c": 4.176}, "sites": [["Nb", "1a", 0, 0, 0], ["Al", "1d", 0.5, 0.5, 0.5]]}}, "values": {"formation_energy_eV_per_atom": -0.347, "energy_above_hull_meV_per_atom": 54, "cohesive_energy_eV_per_atom": 5.36, "band_gap_eV": 0.0, "states_at_fermi_level_per_eV_per_atom": 0.51, "unenhanced_sommerfeld_coefficient_mJ_per_K2_per_mol_of_atoms": 1.2, "density_g_per_cm3": 5.96, "volume_Å3_per_atom": 16.7, "magnetic_order": "none", "dimensions_of_bonding": 3, "is_polar": false, "nearest_neighbours_Å": {"Al–Al": 2.83, "Nb–Nb": 2.83}, "neighbours": {"Nb": "4 Nb at 2.83 Å and 8 Al at 2.89 Å [cuboctahedron]", "Al": "4 Al at 2.83 Å and 8 Nb at 2.89 Å [cuboctahedron]"}, "lowest_mixture_of_other_formulas": [{"formula": "Nb2Al", "space_group": "P4_2/mnm", "share_of_atoms": 0.6, "formation_energy_eV_per_atom": -0.349, "structure_is_from": "the Materials Project"}, {"formula": "NbAl3", "space_group": "I4/mmm", "share_of_atoms": 0.4, "formation_energy_eV_per_atom": -0.481, "structure_is_from": "the Materials Project"}], "energy_above_that_mixture_meV_per_atom": 54}, "notes_on_the_results": {"notes": ["Another structure of this formula, one built by analogy with a form of VAl, in space group Cmmm, lies 5 meV per atom below the crystal, which counts as a tie, and has nearly the same volume.", "No lower state came from starting with parallel spins."]}, "run_times": {"relaxation_and_ground_state": ["The learned potential PET-MAD, first guess at the structure, which DFT may not use (2 atoms): 13 s on 4 vCPUs (AMD EPYC).", "r²SCAN single point, 4 runs (2 atoms): from 8 s to 16 s (both of those: 1,620 k-points, spin-polarised, light settings) on 4 vCPUs (Intel Xeon), summing to 44 s.", "r²SCAN relaxation, 2 runs (2 atoms): 11 s (2,592 k-points, 6 steps) and 15 s (6,358 k-points, 5 steps) on 4 vCPUs (Intel Xeon).", "r²SCAN single point with band energies (2 atoms, 1,280 k-points, bands at 538 k-points): 7 s on 4 vCPUs (Intel Xeon).", "Together these used 6.0 vCPU-minutes."]}}